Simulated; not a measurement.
{"formula": "Ni3S4", "space_group": "Fd-3m", "property": "optical response and colour of a metal", "method": {"name": "r²SCAN", "program": "dft", "known_error": "In our tests on 21 metals, its reflectance near 633 nm missed the measured one by 4 percentage points in the median, but by 19 to 28 in copper, TiN and AuAl₂, and in an earlier test by 38 in VN."}, "notes": ["The spectrum is that of independent particles, without local fields or spin–orbit coupling. The free electrons' damping isn't calculated, but taken as 0.1 eV. The transitions between bands are smeared by 0.1 eV, and their lifetimes, which would smooth peaks and dips, are left out.", "A reflectance is a flat surface's at normal incidence, and the colour is that of its mirror reflection in daylight. They and ε are means over polarisations. The film is free-standing and has that mean ε, and the sunlight is AM1.5G. The sphere is far smaller than the wavelength, and a value for a range is a mean over photon energy. The dip is the lowest clear local minimum from 390 to 750 nm, and its place is only rough.", "These are the figures of the magnetic order that is given, and can change much with that order. The plasma energy and colour can be far off if the moments are false.", "The lowest plasmon is taken as the first energy at which ε₁ rises through zero with an ε₂ under 2, or under 5 if that zero is sharp. The strongest peak of energy loss can lie far higher. Over 8 eV ε₁ often grazes zero, so the plasmon can be many eV wide, and another zero could have counted. Its energy hasn't been tested against measurement.", "The remaining notes are on the crystal's structure and ground state.", "Without a U, r²SCAN can turn an insulating sulfide or selenide with moments into a metal, as r²SCAN did GaV₄S₈ in our tests, though most such metals had no gap in HSE06 either."], "caution": "The crystal's structure or ground state is in some doubt; see the notes after the results.", "structure": {"origin_choice": 2, "cell": {"a": 9.42}, "sites": [["Ni", "8a", 0.125, 0.125, 0.125], ["Ni", "16d", 0.5, 0.5, 0.5], ["S", "32e", 0.2582, 0.2582, 0.2582]], "relaxed_in": "r²SCAN", "starting_structure": "a measured one from the Crystallography Open Database"}, "values": {"unscreened_plasma_energy_of_free_electrons_eV": 2.9, "lowest_plasmon_eV": 22.13, "interband_onset_eV": null, "reflectance_percent": {"450 nm": 49, "550 nm": 56, "633 nm": 59, "650 nm": 59}, "permittivity_at_633_nm": {"ε1": -5.4, "ε2": 18}, "dip_in_reflectance": {"wavelength_nm": 490, "reflectance_percent": 42}, "interband_ε2": {"0.5 eV": 49, "0.75 eV": 26, "1 eV": 35, "1.25 eV": 30, "1.5 eV": 28, "2 eV": 17, "3 eV": 10, "5 eV": 4.3}, "plasmonic_quality_−ε1/ε2_at_633_nm": 0.3, "colour_CIELAB": {"L*": 79, "a*": 3, "b*": 7, "C*": 7}, "sunlight_absorbed_by_an_opaque_piece_percent": 43, "daylight_through_a_10_nm_film_percent": 32, "absorption_of_a_small_sphere_in_water_um2_per_um3": {"400 to 700 nm": 21, "700 to 1350 nm": 4.9}, "mean_interband_ε2_from_800_to_2500_nm": 31}, "ground_state": {"method": "r²SCAN", "program": "dft", "energy_above_hull_meV_per_atom": 0, "magnetic_order": "ferrimagnetic"}, "notes_on_the_results": {"notes": ["The mean ε₁ first rises through zero at 0.72 eV, but with an ε₂ of 28 that is too damped to count as a plasmon. The lowest zero that is sharp, or has little loss, is the plasmon at 22.13 eV.", "Up to 8 eV, the mean ε₂ of the transitions between bands has a local peak of 4.9 at 5.2 eV. It is already over 1 at 0.3 eV, the lowest energy that is looked at, so no onset is given. A clear window, in which it stays under 1 just above the plasmon, is looked for only where the plasmon lies under 5 eV.", "Between 0.5 and 5 eV, a small sphere of it in water absorbs with its most prominent peak at 4.20 eV, where its cross-section for each volume is 90 μm² per μm³ and ε is −1.6 + 4.1i. The sphere's plasmon needs ε₁ near −3.5 and a small ε₂.", "The remaining notes are on the crystal's structure and ground state.", "DFT often gives a metal weak moments that the real one lacks, so this one's may not be real."]}, "run_times": {"this_property": ["r²SCAN single point with independent-particle optics (14 atoms, 432 k-points, 94 empty bands, spin-polarised): 28 min on 4 vCPUs (Intel Xeon)."]}}